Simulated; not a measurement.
{"formula": "V6Au", "space_group": "R-3", "property": "relaxed structure and formation energy", "method": {"name": "r²SCAN", "program": "our DFT code", "known_error": "On alloys and other crystals with few anions or none in our tests, it missed measured formation enthalpies by 0.05 eV per atom and volumes by 1.5% on average. Its competing phases and elements may have used one too. Put on one zero, their energies agreed within 0.13 meV per atom in nine of ten, but about one magnetic run in fifty ended in another state."}, "notes": ["A learned potential took the relaxation's first steps, and DFT finished it. No distortion of lower symmetry was looked for, except any that an order of spins or orbitals brings, so the crystal may be unstable against one.", "The values with spin–orbit coupling rest on a further run, with no atom moved. All the others leave it out. In our tests on six compounds, our DFT code and VASP differed by 0.01 eV per atom on average in the coupling's effect on the formation energy.", "The hull is built from a list of measured and predicted phases of these elements, in the same method. Most of those were relaxed by a learned potential and then loosely by DFT, which in a few left the potential's cell as it was.", "In our tests the cohesive energies of 22 transition metals missed by 0.4 eV per atom on average, and a compound carries its elements' errors in proportion.", "The states at the Fermi level are averaged over about 0.1 eV.", "The formation energy is relative to bcc V and fcc Au.", "Our list of phases has no other structure of this formula, so none was compared."], "values": {"formation_energy_eV_per_atom": -0.062, "energy_above_hull_meV_per_atom": 17, "cohesive_energy_eV_per_atom": 4.56, "band_gap_eV": 0.0, "states_at_fermi_level_per_eV_per_atom": 0.84, "unenhanced_sommerfeld_coefficient_mJ_per_K2_per_mol_of_atoms": 1.98, "density_g_per_cm3": 8.64, "volume_Å3_per_atom": 13.8, "magnetic_order": "none", "formation_energy_with_spin_orbit_eV_per_atom": -0.079, "band_gap_with_spin_orbit_eV": 0.0, "states_at_fermi_level_with_spin_orbit_per_eV_per_atom": 0.85, "dimensions_of_bonding": 3, "is_polar": false, "nearest_neighbours_Å": {"V–V": 2.48, "Au–Au": 2.66}, "neighbours": {"V": "12 V at 2.48 to 3.16 Å and 2 Au at 2.71 and 3.08 Å", "Au": "2 Au at 2.66 Å and 12 V (6 at 2.71 and 6 at 3.08 Å)"}, "lowest_mixture_of_other_formulas": [{"formula": "V8Au", "space_group": "I4/mmm", "share_of_atoms": 0.771, "formation_energy_eV_per_atom": -0.066, "structure_is_by_analogy": true}, {"formula": "V3Au", "space_group": "Pm-3n", "share_of_atoms": 0.229, "formation_energy_eV_per_atom": -0.121, "structure_is_from": "the Materials Project"}], "energy_above_that_mixture_meV_per_atom": 17}, "structure": {"cell": {"a": 11.218, "c": 2.658}, "sites": [["V", "18f", 0.0513, 0.2484, 0.6487], ["Au", "3a", 0, 0, 0]], "relaxed_in": "r²SCAN", "before_relaxation": {"source": "a guess, made by putting other elements into another crystal's structure, and relaxing or resizing it with learned potentials", "space_group": "R-3", "cell": {"a": 11.259, "c": 2.638}, "sites": [["V", "18f", 0.0507, 0.2475, 0.6478], ["Au", "3a", 0, 0, 0]]}}, "notes_on_the_results": {"notes": ["The relaxed crystal is itself among the listed phases, one built by analogy with a form of V₆Mo.", "No lower state came from starting with parallel or opposed spins."]}, "run_times": {"relaxation_and_ground_state": ["The learned potential PET-OMat, first guess at the structure, which DFT may not use (7 atoms): 9 s on 4 vCPUs (Intel Xeon).", "Our DFT code, r²SCAN single point, 7 runs (7 atoms): from 9 s (350 k-points, light settings) to 23 s (350 k-points, spin-polarised, light settings) on 4 vCPUs (AMD EPYC), summing to 1.7 min.", "Our DFT code, r²SCAN single point, 4 runs (spin-polarised, light settings): from 9 s (14 atoms, 175 k-points) to 22 s (7 atoms, 350 k-points) on 16 vCPUs (AMD EPYC), summing to 53 s.", "Our DFT code, r²SCAN relaxation (7 atoms, 500 k-points, 6 steps): 11 s on 16 vCPUs (AMD EPYC).", "Our DFT code, r²SCAN single point with band energies (7 atoms, 540 k-points, bands at 382 k-points): 11 s on 16 vCPUs (AMD EPYC).", "Our DFT code, r²SCAN single point with density of states (7 atoms, 224 k-points, 1,792-point k-mesh for the density of states): 8 s on 16 vCPUs (AMD EPYC).", "Our DFT code, r²SCAN+SOC single point with density of states (7 atoms, 224 k-points, 1,792-point k-mesh for the density of states): 21 s on 16 vCPUs (AMD EPYC).", "Together these used 35 vCPU-minutes."]}}